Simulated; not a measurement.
{"formula": "Bi2O2.25S0.75", "space_group": "P2_1/c", "property": "random alloy", "of": {"alloy": "Bi2(O1-xSx)3", "x": 0.25}, "method": {"name": "r²SCAN on a special quasirandom cell of 120 atoms, at 0 K and without the entropy of mixing; the gap is HSE06's without spin–orbit coupling, self-consistent on one k-point, plus what a dense mesh adds in the end members, and with degenerate band edges averaged", "program": "The DFT code, and icet 4.0 for the arrangement", "known_error": "In our tests on 56 compounds of Tl, Pb or Bi, HSE06 without spin–orbit coupling missed the measured gap by 0.5 eV on average, and was usually too wide."}, "notes": ["S is spread evenly over 3 kinds of site, though real atoms may prefer one.", "The formation energy is relative to rhombohedral Bi, O₂ molecules and orthorhombic S₈.", "Our list of phases has no other structure of this formula, so none was compared.", "Coordinates of k are in the reciprocal axes of the conventional cell."], "caution": "Some of these results are doubtful; see the notes after them.", "values": {"band_gap_eV": 2.4, "band_gap_with_spin_orbit_eV": 2.04, "gap_type": null, "bowing_at_this_x_eV": null, "end_members_gaps_in_this_structure_eV": {"Bi2O3": 3.37}, "mixing_energy_meV_per_atom": 63.4, "interaction_parameter_eV_per_shared_site": 0.563, "formation_energy_eV_per_atom": -0.999, "density_g_per_cm3": 7.89, "volume_Å3_per_atom": 20.13, "volume_above_vegards_law_percent": 5.8}, "structure": {"cell": {"a": 6.123, "b": 8.839, "c": 7.996, "beta": 111.51}, "sites": [["Bi", "4e", 0.0278, 0.1803, 0.3693], ["Bi", "4e", 0.4682, 0.5376, 0.7261], [{"O": 0.75, "S": 0.25}, "4e", 0.2321, 0.5287, 0.9842], [{"O": 0.75, "S": 0.25}, "4e", 0.255, 0.5494, 0.3683], [{"O": 0.75, "S": 0.25}, "4e", 0.2867, 0.2003, 0.2167]], "relaxed_in": "r²SCAN", "starting_structure": "one between the relaxed Bi2O3 and Bi2S3, both begun in the structure of Bi2O3, which is a measured one from the Crystallography Open Database"}, "ground_state": {"method": "r²SCAN", "program": "dft", "energy_above_hull_meV_per_atom": 105}, "notes_on_the_results": {"notes": ["The cell didn't keep the structure that is given, since its atoms moved up to 1.2 Å from their sites, so its values are those of a distorted form.", "The valence top has only 18% of its weight near k = (0.14, 0, −0.52) and the conduction bottom has only 28% of its weight at Γ, unlike an end member's, so the gap counts as neither direct nor indirect. It may be narrower in a larger cell.", "The gap with spin–orbit coupling is HSE06's, less the 0.36 eV that the coupling takes from r²SCAN's gap in this cell.", "The bowing has no value, since the end members' structures differ too much. Taken as they stand, the gaps would give 3.55 eV.", "That figure is of the gap from near k = (0.14, 0, −0.52) to Γ, which is 3.37 eV in Bi2O3 and 2.17 in Bi2S3.", "In the form that it relaxes to, Bi2S3 has a gap of 1.94 eV.", "Bi2S3 keeps this space group, but differs much from Bi2O3 in its atoms' places or its cell's shape, and the mixing energy and Vegard's law are taken from that form.", "Among measured and predicted phases the hull is of Bi2O2S (Pnnm), Bi14O20(SO4) (Cm) and Bi, and lies 42 meV per atom below those end members.", "The structure is the supercell's average, in Bi2O3's symmetry, and the atoms lie up to 1.24 Å from its sites. A learned potential took the relaxation's first steps, and DFT finished it."]}, "run_times": {"this_property": ["r²SCAN single point, 5 runs (20 atoms): from 9 s (20 k-points) to 75 s (20 k-points, spin-polarised) on 4 vCPUs (Intel Xeon), summing to 3.1 min.", "r²SCAN single point, 3 runs (20 atoms): from 9 s (120 k-points) to 21 s (90 k-points) on 16 vCPUs (Intel Xeon), summing to 48 s.", "r²SCAN relaxation, 5 runs: from 8 s (20 atoms, 12 k-points, 2 steps) to 60 min (120 atoms, 2×2×2 k-mesh, 12 steps) on 16 vCPUs, summing to 63 min.", "r²SCAN single point with band energies, 5 runs: from 10 s (20 atoms, 20 k-points, bands at 36 k-points) to 14 min (120 atoms, 1 k-point, bands at 6 k-points) on 16 vCPUs (Intel Xeon), summing to 15 min.", "r²SCAN single point with band energies, 5 runs (20 atoms): from 12 s (6 k-points, bands at 7 k-points) to 26 s (20 k-points, bands at 10 k-points) on 4 vCPUs (Intel Xeon), summing to 85 s.", "r²SCAN+SOC single point with band energies, 5 runs: from 43 s (20 atoms, 6 k-points, bands at 7 k-points) to 2.2 h (120 atoms, 1 k-point, bands at 2 k-points) on 16 vCPUs (Intel Xeon), summing to 2.5 h.", "The learned potential PET-MAD, first guess at the structure, which DFT may not use (20 atoms): 15 s on 4 vCPUs (AMD EPYC).", "The learned potential PET-MAD, relaxations of the shaken end members, with the choice of their supercell (120 atoms): 1.7 min on 4 vCPUs (AMD EPYC).", "HSE06 single point with band energies, 3 runs (20 atoms, bands at 7 k-points): from 4.4 min (36 k-points) to 12 min (6 k-points) on 16 vCPUs (Intel Xeon), summing to 21 min.", "HSE06 single point with band energies (20 atoms, 20 k-points, bands at 7 k-points): 2.3 min on 32 vCPUs (Intel Xeon).", "icet and the learned potential PET-MAD, search for a special quasirandom structure, and its relaxation to start DFT from (120 atoms): 3.2 min on 4 vCPUs (AMD EPYC).", "HSE06 single point with unfolded bands (120 atoms, 1 k-point, bands at 6 k-points): 84 min on 32 vCPUs (AMD EPYC).", "Together these used 113 vCPU-hours.", "Of these, the runs added for a random alloy's supercell used 110 vCPU-hours.", "Its runs, timed or not, include those on its pure end members."]}}